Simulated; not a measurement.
{"formula": "RbAuH3", "space_group": "I4/mmm", "property": "refractive index and optical absorption", "method": {"name": "r²SCAN by independent particles, moved to HSE06's gap, without excitons, local fields, phonons or spin–orbit coupling", "program": "dft", "known_error": "In our tests on 54 crystals with direct gaps over 1.2 eV, it missed the refractive index measured below the gap by 3% on average, while Abbe numbers were about a quarter too high, and absorption near the edge was often only half the measured."}, "notes": ["If p, d or f levels of Au form a band edge, spin–orbit coupling mixes them, which can shrink the spread between polarisations.", "The onsets share the error of HSE06's gap. In our tests on 150 semiconductors to which it gave 1 to 4 eV, HSE06 missed the measured gap by 0.3 eV on average, and was up to about 1 eV too narrow in ionic ones.", "Coordinates of k are in the reciprocal axes of the conventional cell.", "The remaining notes are on the crystal's structure and ground state.", "The gap in r²SCAN is typically 20 to 30% too narrow, by our tests."], "caution": "Some of these results are doubtful; see the notes after them.", "structure": {"cell": {"a": 6.092, "c": 8.739}, "sites": [["Rb", "4d", 0, 0.5, 0.25], ["Au", "2a", 0, 0, 0], ["Au", "2b", 0, 0, 0.5], ["H", "4e", 0, 0, 0.1891], ["H", "8h", 0.309, 0.309, 0]], "relaxed_in": "r²SCAN", "starting_structure": "a calculated one, made by putting other elements into a structure from the Materials Project or the Crystallography Open Database and relaxing it with the learned potential PET-OMat"}, "values": {"refractive_index_at_long_wavelengths": 2.16, "electronic_permittivity": 4.68, "refractive_index_at_589_nm": 2.34, "refractive_index_at_589_nm_by_polarisation": {"across c": 2.45, "along c": 2.12}, "birefringence_at_long_wavelengths": 0.214, "birefringence_at_589_nm": 0.327, "abbe_number": 7.6, "onset_of_direct_absorption_at_1_per_μm_eV": 3.16, "onset_above_band_gap_eV": 0.02, "onset_of_direct_absorption_at_10_per_μm_eV": 3.2, "direct_absorption_at_589_nm_per_μm": 0, "efficiency_of_an_ideal_solar_cell_0.5_μm_thick_by_direct_absorption_percent": 3.1}, "ground_state": {"method": "r²SCAN", "program": "dft", "energy_above_hull_meV_per_atom": 4, "magnetic_order": "none"}, "notes_on_the_results": {"notes": ["Every transition is moved up by 0.50 eV, which makes the least direct gap 3.16 eV, as in HSE06. That is also its band gap, to within 0.02 eV.", "The transition across r²SCAN's least direct gap, at a point near k = (0.46, 0, 0), is allowed: its Kane energy 2|p|²/m is 4.85 eV, as a mean over polarisations (7.3 across c and 0.00 along c).", "Some polarisation reaches 1 per μm at 3.16 eV, and at 3.58 eV all of them do, a spread of 0.42 eV. By axis, it is first reached at 3.16 eV across c and 3.58 eV along c.", "Up to 10 eV, the mean ε₂, smoothed by 0.1 eV, has peaks of 7.5 at 3.8 eV, 7.1 at 4.5 eV and 2.0 at 8.0 eV.", "Sunlight (AM1.5G) offers 1.2 mA/cm² above the band gap of 3.14 eV, of which a film 500 nm thick on a mirror, with no reflection at its front, absorbs 1.2. With only the radiative loss of a perfect absorber with that gap, a film's efficiency would be 3.1%.", "Spin–orbit coupling, which is left out, narrows the least direct gap by 0.05 eV, and may move the onsets by as much.", "The remaining notes are on the crystal's structure and ground state.", "The crystal's relaxation began in space group Immm with 10 atoms in the primitive cell, and ended within 0.03 Å of the higher symmetry of space group I4/mmm."]}, "run_times": {"this_property": ["HSE06 single point with band energies (10 atoms, 4×4×4 k-mesh, bands at 4 k-points): 16 s on 16 vCPUs (Intel Xeon).", "r²SCAN single point with independent-particle optics, 2 runs (10 atoms, 5×5×5 k-mesh): 12 s (1 k-point for the optics, 18 empty bands) and 1.8 min (34 empty bands, k·p interpolation between the k-points) on 4 vCPUs (Intel Xeon).", "Together these used 12 vCPU-minutes."]}}